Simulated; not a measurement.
{"material": "amorphous SiO₂/largely crystalline HfO₂ with an oxide layer of 75% Sr and 25% In", "family": "dipole layers between amorphous silica and largely crystalline hafnia", "design": {"dopant": "Sr", "codopant": "In", "share": 25}, "added_cations_1e14_per_cm2": {"In": 1.81, "Sr": 5.44}, "method": "Learned potentials made this structure. NEP89 quenched the two films, and PET-MAD relaxed them, and then, with every mass set to 25 u, melted the middle of the stack at 5000 K, held it at 3200 K for 4.5 ps, cooled it to 1400 K in 9 ps and then to 100 K, and relaxed it. r²SCAN at 500 eV (PAW, Γ point, dipole correction) then relaxed it for up to 12 steps, towards 0.12 eV/Å. Atoms tagged 0 stayed where the potentials put them, and those tagged 2 moved as one body. The undoped stacks' and crystalline oxides' values were calculated beforehand in the DFT code, with the same PAW files. A threshold shift is the vacuum step of a blank, which is the same stack with a layer of HfO₂, less this stack's.", "check_against_measurements": "This method missed its check: for six elements, differences between mean shifts were 0.32 V off, where 0.25 was allowed and predicting no change gives 0.44. That supports a large change's direction, and not its size. The other quantities are unchecked. No measured shift was compared for In. Measured with Sr alone, in other stacks: the most negative of five caps of unknown dose (Kirsch et al., Applied Physics Letters, 2008), whose shifts were 0.25 to 0.6 V in size (Sivasubramani et al., VLSI Symposium 2007).", "limits": "There is no silicon channel, gate metal or fixed charge, and the layer was put at the interface by hand. The potentials have no explicit long-range electrostatics. PET-MAD's energies favour large dipoles more than r²SCAN's do, so it probably exaggerates differences between layers. The slab's free faces can set its gap. The melt's height is fixed by an assumed volume for each oxide, which the added thickness mostly repeats.", "note": "This is one small glass. Its step scatters from glass to glass by 0.6 to 1.2 V, depending on the layer, so only the mean of many is a prediction. A state's shares are as the DFT code divides it among the atoms, and another division would give other shares.", "zero_of_the_shifts": "The blank only adds HfO₂ to HfO₂, which should shift nothing, yet its vacuum step lies 0.26 ± 0.05 V from that of the stack with no layer, for an unknown cause. So the zero of these shifts is unsure by about that much, and those from the blank were mostly more negative than the measured ones.", "threshold_shift_of_all_cells_V": {"mean": -1.067, "standard_error": 0.08, "cells": 127, "mean_from_the_stack_with_no_layer": -0.805}, "r2SCAN": {"vacuum_step_hafnia_less_silica_eV": -0.707, "slab_gap_eV": 3.733, "highest_filled_state_shares": {"Si": 0.0, "O": 0.94, "Hf": 0.04, "Sr": 0.02, "In": 0.0}, "lowest_empty_state_shares": {"Si": 0.06, "O": 0.6, "Hf": 0.04, "Sr": 0.07, "In": 0.22}, "threshold_shift_V": -0.773, "largest_force_left_eV_per_angstrom": 0.31, "dopants": {"In": {"effective_coordination_number": 4.2, "oxygen_bond_angstrom": 2.084, "share_of_its_oxygens_on_Si": 0.56, "share_of_its_oxygens_on_Hf": 0.56}, "Sr": {"effective_coordination_number": 5.27, "oxygen_bond_angstrom": 2.531, "share_of_its_oxygens_on_Si": 0.39, "share_of_its_oxygens_on_Hf": 0.61}}, "Si_O_Si_bridges": 43, "oxygens_on_one_Si": 10, "O_O_bonds": 0}, "structure_from_the_learned_potentials": {"cell_angstrom": [10.5, 10.5, 29.0], "elements": "Si O Si O O O O O O Si O O Si O O O Si O O O Si O O O Si O O O O O Si O Si Si Si Si Si Si O O O O O Si Si O O O Si O O Si O Si Si O O Si O Si O O O O Si O O O O O Si O O Hf O O O O O O O O Hf Hf O Hf O O Hf O O O O O O O O O Hf Hf Hf Hf Hf Hf Hf O Hf O O O O O Hf Hf Hf Hf O O O Hf O O O Hf O O O Hf O O O O O Hf Hf O O O O Hf O Hf O O Sr O O O Sr O O Sr Sr Sr O O In O In Sr O", "tags": "00101001100001000111111100000101000011100011011011010110011001000110111021122122111211212121211222121211122111121121221122221122221212211212122111111111111111111", "positions_angstrom": [[4.132, 8.754, 5.871], [2.688, 8.373, 5.17], [8.036, 8.273, 11.537], [7.721, 10.191, 6.233], [4.813, 0.466, 14.972], [3.812, 10.216, 6.479], [1.936, 1.716, 5.99], [4.454, 2.121, 10.184], [3.302, 10.36, 10.496], [5.612, 3.394, 6.583], [0.353, 2.418, 8.08], [10.269, 0.332, 6.586], [8.254, 7.881, 8.407], [9.335, 3.307, 10.144], [8.756, 3.938, 7.842], [3.432, 5.638, 8.29], [9.342, 2.672, 8.673], [1.305, 1.048, 13.137], [3.053, 0.114, 17.99], [7.078, 2.181, 10.427], [3.23, 8.86, 11.05], [5.681, 4.315, 10.705], [8.103, 5.005, 14.69], [1.421, 6.253, 9.86], [0.407, 1.832, 6.541], [3.043, 1.366, 8.259], [9.001, 9.326, 8.39], [4.945, 4.82, 6.16], [0.233, 7.231, 5.491], [9.602, 7.874, 12.006], [9.237, 6.753, 5.93], [3.469, 7.899, 9.778], [8.638, 3.799, 6.215], [2.546, 6.866, 8.914], [3.883, 5.871, 6.735], [1.753, 7.31, 6.017], [0.602, 8.067, 12.724], [7.333, 3.845, 13.843], [7.672, 9.734, 11.955], [9.83, 2.774, 5.714], [2.514, 5.866, 5.839], [5.71, 3.415, 8.188], [9.646, 1.494, 11.739], [0.75, 2.022, 11.965], [7.04, 8.724, 6.013], [3.555, 3.684, 12.347], [8.153, 3.564, 12.451], [8.46, 1.379, 8.195], [5.742, 2.98, 9.782], [6.895, 7.278, 12.272], [4.424, 7.41, 6.759], [5.303, 7.385, 12.694], [5.634, 8.903, 5.209], [4.87, 4.542, 12.087], [8.446, 2.499, 11.276], [9.16, 6.843, 7.552], [8.917, 5.226, 5.502], [3.072, 1.323, 9.888], [8.078, 7.549, 9.993], [3.354, 1.25, 6.691], [6.888, 8.104, 7.535], [0.901, 6.524, 13.108], [7.098, 3.296, 5.918], [4.581, 2.198, 6.179], [8.854, 0.055, 7.345], [1.771, 8.649, 11.761], [1.712, 1.882, 10.633], [1.863, 7.658, 7.636], [5.837, 4.296, 13.403], [4.461, 8.651, 12.128], [0.733, 0.215, 14.433], [8.114, 7.74, 5.267], [9.166, 1.534, 23.776], [9.397, 3.249, 19.698], [5.66, 8.901, 19.603], [6.357, 1.531, 23.826], [9.167, 5.036, 23.774], [0.016, 6.531, 18.084], [1.427, 3.282, 22.015], [3.922, 8.532, 23.777], [8.015, 3.174, 18.047], [7.988, 4.914, 20.044], [1.451, 4.901, 18.519], [10.461, 10.28, 23.403], [2.716, 3.162, 18.09], [6.652, 4.766, 18.248], [3.917, 1.538, 23.772], [7.708, 8.494, 15.979], [7.794, 1.533, 22.303], [8.023, 1.553, 20.14], [3.958, 6.781, 21.818], [5.005, 8.126, 17.005], [9.173, 8.534, 23.777], [3.122, 5.005, 14.968], [9.806, 0.773, 14.936], [3.914, 5.036, 23.778], [6.356, 5.032, 23.828], [3.952, 3.289, 21.817], [3.868, 9.885, 16.231], [5.211, 6.782, 23.403], [6.774, 8.792, 17.894], [2.546, 5.034, 22.301], [4.083, 3.221, 19.617], [9.171, 6.564, 19.564], [6.649, 1.501, 18.502], [6.677, 3.283, 22.014], [10.464, 6.783, 23.399], [5.452, 3.02, 17.826], [5.283, 1.497, 19.932], [0.078, 1.609, 20.002], [2.734, 1.512, 20.158], [9.203, 3.281, 21.82], [3.869, 6.578, 15.989], [1.514, 1.43, 18.536], [7.794, 5.033, 22.303], [4.112, 10.185, 19.735], [9.206, 10.281, 21.819], [1.108, 5.033, 23.824], [5.624, 0.06, 17.521], [9.363, 10.411, 19.667], [1.107, 1.532, 23.83], [6.363, 8.534, 23.829], [6.68, 10.282, 22.011], [5.207, 3.283, 23.401], [7.504, 6.702, 18.212], [5.311, 7.259, 14.318], [6.682, 6.784, 22.016], [5.214, 10.281, 23.401], [1.43, 10.283, 22.015], [3.957, 10.279, 21.82], [0.325, 10.237, 18.325], [9.207, 6.784, 21.817], [0.006, 4.918, 19.989], [2.55, 8.534, 22.303], [2.543, 1.533, 22.304], [2.835, 8.208, 15.594], [2.687, 4.839, 20.106], [1.433, 6.784, 22.009], [8.622, 8.508, 19.94], [10.457, 3.281, 23.403], [0.642, 3.582, 12.446], [7.799, 8.533, 22.304], [1.114, 8.531, 23.826], [2.82, 8.749, 20.198], [4.177, 6.915, 19.484], [1.827, 0.215, 15.635], [5.715, 5.45, 16.519], [7.21, 2.525, 14.749], [9.384, 2.87, 15.939], [4.456, 6.111, 12.124], [0.448, 9.1, 13.986], [7.317, 10.481, 14.285], [0.62, 8.471, 16.657], [10.096, 5.573, 10.928], [2.761, 6.144, 17.593], [0.236, 3.191, 17.973], [7.06, 6.674, 15.401], [5.339, 4.818, 19.654], [2.116, 4.877, 13.203], [4.607, 2.918, 15.418], [8.046, 10.46, 18.121]]}, "structure_after_r2SCAN": {"cell_angstrom": [10.5, 10.5, 29.0], "elements": "Si O Si O O O O O O Si O O Si O O O Si O O O Si O O O Si O O O O O Si O Si Si Si Si Si Si O O O O O Si Si O O O Si O O Si O Si Si O O Si O Si O O O O Si O O O O O Si O O Hf O O O O O O O O Hf Hf O Hf O O Hf O O O O O O O O O Hf Hf Hf Hf Hf Hf Hf O Hf O O O O O Hf Hf Hf Hf O O O Hf O O O Hf O O O Hf O O O O O Hf Hf O O O O Hf O Hf O O Sr O O O Sr O O Sr Sr Sr O O In O In Sr O", "tags": "00101001100001000111111100000101000011100011011011010110011001000110111021122122111211212121211222121211122111121121221122221122221212211212122111111111111111111", "positions_angstrom": [[4.132, 8.754, 5.871], [2.688, 8.373, 5.17], [8.171, 8.457, 11.438], [7.721, 10.191, 6.233], [4.71, 0.248, 14.518], [3.812, 10.216, 6.479], [1.936, 1.716, 5.99], [4.513, 2.098, 10.174], [3.345, 10.357, 10.44], [5.612, 3.394, 6.583], [0.353, 2.418, 8.08], [10.269, 0.332, 6.586], [8.254, 7.881, 8.407], [9.215, 3.276, 10.154], [8.756, 3.938, 7.842], [3.432, 5.638, 8.29], [9.342, 2.672, 8.673], [1.298, 1.069, 13.093], [3.284, -0.189, 17.426], [7.09, 1.935, 10.292], [3.344, 8.871, 11.006], [5.963, 4.219, 10.595], [8.003, 4.819, 14.369], [1.429, 6.263, 9.896], [0.407, 1.832, 6.541], [3.043, 1.366, 8.259], [9.001, 9.326, 8.39], [4.945, 4.82, 6.16], [0.233, 7.231, 5.491], [9.742, 8.081, 11.813], [9.237, 6.753, 5.93], [3.495, 7.9, 9.731], [8.638, 3.799, 6.215], [2.546, 6.866, 8.914], [3.883, 5.871, 6.735], [1.753, 7.31, 6.017], [0.671, 8.122, 12.651], [7.117, 3.602, 13.727], [7.772, 9.941, 11.704], [9.83, 2.774, 5.714], [2.514, 5.866, 5.839], [5.71, 3.415, 8.188], [9.774, 1.33, 11.472], [0.761, 1.986, 11.86], [7.04, 8.724, 6.013], [3.484, 3.995, 11.728], [8.038, 3.032, 12.499], [8.46, 1.379, 8.195], [5.839, 2.864, 9.726], [7.125, 7.503, 12.315], [4.424, 7.41, 6.759], [5.496, 7.427, 12.514], [5.634, 8.903, 5.209], [4.944, 4.593, 11.79], [8.432, 2.213, 11.188], [9.16, 6.843, 7.552], [8.917, 5.226, 5.502], [3.129, 1.33, 9.874], [8.108, 7.546, 9.979], [3.354, 1.25, 6.691], [6.888, 8.104, 7.535], [0.802, 6.554, 13.054], [7.098, 3.296, 5.918], [4.581, 2.198, 6.179], [8.854, 0.055, 7.345], [1.946, 8.623, 11.801], [1.786, 1.894, 10.596], [1.863, 7.658, 7.636], [5.668, 4.098, 13.184], [4.64, 8.697, 11.996], [0.547, 0.272, 14.327], [8.114, 7.74, 5.267], [9.188, 1.139, 23.268], [9.462, 2.874, 19.189], [5.705, 8.648, 19.102], [6.379, 1.136, 23.318], [9.189, 4.641, 23.266], [-0.014, 6.07, 17.549], [1.449, 2.887, 21.506], [3.944, 8.137, 23.269], [8.077, 2.824, 17.575], [8.01, 4.545, 19.545], [1.497, 4.544, 18.044], [10.483, 9.886, 22.895], [2.801, 2.828, 17.515], [6.646, 4.352, 17.788], [3.939, 1.144, 23.264], [7.868, 8.236, 15.648], [7.816, 1.138, 21.795], [8.104, 1.198, 19.665], [3.98, 6.386, 21.309], [5.209, 7.729, 16.643], [9.195, 8.139, 23.269], [3.036, 4.832, 14.561], [9.544, 0.791, 14.526], [3.936, 4.641, 23.27], [6.378, 4.637, 23.319], [3.974, 2.894, 21.309], [4.244, 9.493, 15.862], [5.233, 6.388, 22.895], [7.048, 8.451, 17.573], [2.568, 4.639, 21.793], [4.112, 2.794, 19.11], [9.2, 6.146, 19.064], [6.782, 1.139, 18.01], [6.699, 2.888, 21.506], [10.486, 6.388, 22.89], [5.496, 2.626, 17.407], [5.36, 1.07, 19.392], [0.153, 1.258, 19.348], [2.774, 1.112, 19.593], [9.225, 2.886, 21.312], [3.887, 6.302, 15.606], [1.552, 1.022, 17.803], [7.816, 4.638, 21.795], [4.089, 9.835, 19.286], [9.228, 9.886, 21.311], [1.129, 4.638, 23.316], [6.017, -0.303, 16.81], [9.529, 10.03, 19.22], [1.129, 1.137, 23.322], [6.385, 8.139, 23.32], [6.702, 9.887, 21.503], [5.228, 2.888, 22.893], [7.568, 6.275, 17.65], [5.345, 7.112, 14.089], [6.704, 6.389, 21.508], [5.236, 9.886, 22.893], [1.452, 9.888, 21.507], [3.979, 9.884, 21.312], [0.567, 9.676, 18.046], [9.229, 6.389, 21.309], [0.055, 4.558, 19.527], [2.571, 8.139, 21.795], [2.565, 1.138, 21.796], [2.95, 8.047, 15.234], [2.74, 4.441, 19.601], [1.455, 6.39, 21.501], [8.578, 8.113, 19.329], [10.479, 2.886, 22.895], [0.562, 3.54, 12.332], [7.82, 8.138, 21.796], [1.136, 8.136, 23.318], [2.847, 8.337, 19.684], [4.292, 6.554, 19.006], [1.412, 0.49, 15.689], [5.602, 5.094, 16.145], [6.941, 2.419, 14.782], [9.449, 2.95, 15.446], [4.841, 6.194, 11.724], [0.493, 9.132, 13.935], [7.248, 10.417, 14.189], [0.798, 8.026, 16.327], [9.947, 5.641, 10.779], [2.715, 5.934, 17.17], [0.289, 2.902, 17.454], [7.047, 6.45, 15.234], [5.369, 4.415, 19.204], [2.063, 4.939, 12.775], [4.352, 2.626, 15.201], [8.277, 10.144, 17.685]]}, "run_times": ["melt and quench of 2 cells with the learned potential PET-MAD, 64 runs (161 atoms): 3,834 to 8,552 s each on 4 vCPUs (AMD EPYC).", "r²SCAN relaxation, 128 runs (161 atoms): 103 to 1,333 s each on 16 vCPUs (AMD EPYC, Intel Xeon).", "HSE06 single point, 4 runs (161 atoms): 414 to 574 s each on 16 vCPUs (AMD EPYC)."]}